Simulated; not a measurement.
{"formula": "Rh2O3", "space_group": "R-3c", "property": "relaxed structure and ground state", "method": {"name": "optB88-vdW", "program": "VASP 6.6.1", "in_general": "The crystal is relaxed with density functional theory in VASP, a plane-wave PAW code, using optB88-vdW, a nonlocal van der Waals functional, with spin. DFT starts from a learned potential's guess (PET-MAD or PET-OMat) where that lies near the starting structure, and from the starting structure too where the guess goes far. A few collinear magnetic orders are tried wherever a moment survives, and the relaxation keeps the starting symmetry unless such an order lowers it. All this is at 0 K, for perfectly ordered crystals, without zero-point energy, spin–orbit coupling or a Hubbard U. VASP gives the energies, forces and stresses, and our own optimiser moves the atoms and the cell, with the stress corrected for the finite cutoff."}, "structure": {"cell": {"a": 5.182, "c": 13.943}, "sites": [["Rh", "12c", 0, 0, 0.1503], ["O", "18e", 0.2996, 0, 0.25]], "relaxed_in": "optB88-vdW", "starting_structure": "a calculated one from the Materials Project", "before_relaxation": {"space_group": "R-3c", "cell": {"a": 5.143, "c": 13.887}, "sites": [["Rh", "12c", 0, 0, 0.1508], ["O", "18e", 0.2999, 0, 0.25]]}}, "values": {"volume_Å3_per_atom": 10.81, "density_g_per_cm3": 7.8, "formation_energy_eV_per_atom": -0.9, "band_gap_eV": 0.62, "least_direct_gap_eV": 0.88, "magnetic_order": "none"}, "notes_on_the_results": {"notes": ["Relaxed Rh₂O₃: space group R-3c, 10 atoms in the primitive cell, 10.81 Å³ per atom, 7.80 g/cm³", "Neighbours: Rh has 6 O (3 at 2.05 and 3 at 2.08 Å) [RhO₆ octahedron, angles 80 to 101°]. O has 4 Rh (2 at 2.05 and 2 at 2.08 Å). The shortest Rh–Rh distance is 2.78 Å.", "Formation energy: −0.900 eV per atom, from fcc Rh (space group Fm-3m) and O₂ molecules.", "Magnetism: no moments survive from a start with parallel spins.", "Band gap (optB88-vdW): 0.62 eV, indirect, from Γ to the zone-boundary point k = (0, 0.5, 1). The least direct gap is 0.88 eV, at a point near k = (0, 0.18, 0.2). Here k is in the reciprocal axes of the conventional cell."]}, "run_times": {"this_calculation": ["VASP, optB88-vdW single point, 2 runs (10 atoms): 42 s (50 k-points, spin-polarised, light settings) and 67 s (6×6×6 k-mesh) on 16 vCPUs.", "The learned potential PET-OMat, finite-difference Hessian to precondition DFT's relaxation (10 atoms): 9 s on 4 vCPUs (Intel Xeon).", "VASP, optB88-vdW relaxation (10 atoms, 108 k-points, 3 steps): 1.8 min on 16 vCPUs (AMD EPYC).", "VASP, optB88-vdW single point with band energies (10 atoms, 6×6×6 k-mesh, bands at 211 k-points): 2.8 min on 16 vCPUs (AMD EPYC).", "Together these used 1.7 vCPU-hours."]}}